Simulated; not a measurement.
{"formula": "Mg2SbN3", "space_group": "Cmc2_1", "property": "Seebeck coefficient against doping and temperature", "of": {"carriers": "holes"}, "method": {"name": "Boltzmann equation at a constant relaxation time, on HSE06's bands with spin–orbit coupling, as our own script fitted them to its levels and r²SCAN's", "program": "The DFT code and BoltzTraP2 26.3.1"}, "notes": ["BoltzTraP2 interpolated the bands from 166 k-points that symmetry leaves distinct, and misses further points near the edges by about 1 meV.", "Each mass is that of one parabolic band with as many holes and the same conductivity or Seebeck coefficient.", "The values without an axis are for grains of all orientations side by side.", "While one sign of carrier conducts, the coefficient depends on how the relaxation time changes with energy, and not on its length. The second set of values has scattering in proportion to the density of states, which in doped crystals missed measurements by more, nearly always falling short, and sometimes had the wrong sign.", "Doping only moves the Fermi level in the static crystal's bands, which is crude at 10²¹ per cm³. Phonon drag and polarons are left out, and whether the crystal can be so doped or so heated isn't calculated.", "The remaining notes are on the crystal's structure and ground state.", "The gap in r²SCAN is typically 20 to 30% too narrow, by our tests."], "caution": "Some of these results are doubtful; see the notes after them.", "values": {"net_doping_per_cm3": [1e+18, 1e+19, 1e+20, 1e+21], "seebeck_coefficient_microvolt_per_K": {"300 K": [548, 351, 167, 60], "600 K": [666, 469, 278, 134], "900 K": [758, 560, 365, 195]}, "seebeck_coefficient_with_scattering_by_density_of_states_microvolt_per_K": {"300 K": [488, 292, 112, -6], "600 K": [587, 389, 196, 32], "900 K": [660, 462, 265, 85]}, "seebeck_coefficient_by_axis_microvolt_per_K": {"a": {"300 K": [576, 379, 194, 67], "600 K": [701, 503, 311, 163], "900 K": [797, 599, 404, 230]}, "b": {"300 K": [588, 390, 204, 79], "600 K": [707, 509, 316, 156], "900 K": [790, 592, 396, 218]}, "c": {"300 K": [541, 344, 160, 54], "600 K": [656, 458, 267, 124], "900 K": [745, 547, 352, 183]}}, "conductivity_over_relaxation_time_1e18_per_ohm_m_s": {"300 K": [0.029, 0.29, 2.6, 15], "600 K": [0.019, 0.19, 1.8, 12], "900 K": [0.012, 0.12, 1.2, 9.5]}, "conductivity_over_relaxation_time_by_axis_1e18_per_ohm_m_s": {"a": {"300 K": [0.0069, 0.069, 0.69, 5.4], "600 K": [0.0057, 0.057, 0.55, 4.5], "900 K": [0.0043, 0.043, 0.43, 3.8]}, "b": {"300 K": [0.0078, 0.078, 0.8, 7.6], "600 K": [0.007, 0.07, 0.69, 5.9], "900 K": [0.0053, 0.053, 0.52, 4.7]}, "c": {"300 K": [0.074, 0.73, 6.4, 33], "600 K": [0.044, 0.44, 4.1, 26], "900 K": [0.027, 0.26, 2.6, 20]}}, "fermi_level_below_the_valence_band_top_eV": {"300 K": [-0.11, -0.04, 0.03, 0.16], "600 K": [-0.28, -0.16, -0.04, 0.12], "900 K": [-0.5, -0.32, -0.14, 0.06]}, "conductivity_mass_in_electron_masses": {"300 K": [0.96, 0.97, 1.1, 1.8], "600 K": [1.5, 1.5, 1.6, 2.3], "900 K": [2.3, 2.3, 2.4, 3.0]}, "seebeck_mass_in_electron_masses": {"300 K": [1.5, 1.5, 1.5, 2.0], "600 K": [1.9, 1.9, 2.0, 2.6], "900 K": [2.6, 2.6, 2.6, 3.1]}, "highest_power_factor_over_relaxation_time_1e10_W_per_m_K2_s": {"300 K": 7.4, "600 K": 22, "900 K": 36}, "doping_at_that_power_factor_per_cm3": {"300 K": 1e+20, "600 K": 1e+21, "900 K": 1e+21}, "seebeck_coefficient_at_that_power_factor_microvolt_per_K": {"300 K": 154, "600 K": 134, "900 K": 195}, "gap_of_these_bands_eV": 2.71}, "structure": {"cell": {"a": 10.257, "b": 5.897, "c": 5.357}, "sites": [["Mg", "8b", 0.1703, 0.1622, 0], ["Sb", "4a", 0, 0.3244, 0.4942], ["N", "4a", 0, 0.347, 0.8752], ["N", "8b", 0.1606, 0.1745, 0.3893]], "relaxed_in": "r²SCAN", "starting_structure": "a calculated one from the Materials Project"}, "ground_state": {"method": "r²SCAN", "program": "dft", "energy_above_hull_meV_per_atom": 0, "magnetic_order": "none"}, "notes_on_the_results": {"notes": ["The bands are r²SCAN's, corrected by a fit to HSE06's own levels at 40 k-points. Near the edges the fit misses a point that is left out of it by about 3 meV, on average.", "The bands have a gap of 2.71 eV, against a gap of 1.98 eV in r²SCAN with spin–orbit coupling.", "Within 0.3 eV of their top, the valence bands have maxima at Γ (one valley), at the zone-boundary point k = (0, 0, 0.5) (one valley, shared by 2 bands, 0.22 eV lower) and at Γ (one valley, 0.23 eV lower). Here k is in the reciprocal axes of the conventional cell. Valleys with a barrier of under 15 meV between them count as one.", "The highest power factor is sought among the dopings of 10¹⁷ to 10²¹ per cm³ that give the coefficient the carriers' own sign, and leave the Fermi level within 0.5 eV of the gap. At 600 and 900 K it is still rising at one of those limits.", "The remaining notes are on the crystal's structure and ground state.", "An estimate puts this formula's other structure higher. It rests on a stored DFT result in the DFT code's r²SCAN+rVV10, shifted by a fit to the scale of the DFT code's r²SCAN. Only the shift depends on a structure that a learned potential relaxed."], "on_the_method": {"known_error": "In our only tests with gaps over 1 eV in r²SCAN, on three oxides and TiCoSb, whose gaps reach 2.2 eV, it fell short of all 14 measured coefficients, typically by a third."}}, "run_times": {"this_property": ["r²SCAN+SOC single point with band energies, 7 runs (12 atoms, 72 k-points): from 9 s (bands at 4 k-points) to 26 s (bands at 71 k-points) on 16 vCPUs (AMD EPYC), summing to 1.8 min.", "Gaussian-process model of a hybrid's correction to the bands, 3 runs: 2 s each on 4 vCPUs (AMD EPYC), summing to 6 s.", "HSE06+SOC single point with band energies, 2 runs (12 atoms, 3×3×3 k-mesh, light settings): 1.9 min (bands at 14 k-points) and 2.4 min (bands at 18 k-points) on 16 vCPUs (AMD EPYC).", "BoltzTraP2, band interpolation and Boltzmann transport (12 atoms, 16 bands, 166 irreducible k-points): 8 s on 4 vCPUs (AMD EPYC).", "BoltzTraP2, band interpolation and search for valleys (12 atoms, 16 bands, 166 irreducible k-points): 3 s on 4 vCPUs (AMD EPYC).", "Together these used 99 vCPU-minutes."]}}